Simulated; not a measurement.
{"formula": "WPt2", "space_group": "Immm", "property": "pair of antisites", "of": {"defect": "Pt and W on each other's sites", "charge": 0}, "method": {"name": "r²SCAN supercell, relaxed in a fixed cell", "program": "dft", "known_error": "It wasn't checked against measurement; in seven tests a larger cell changed it by up to 0.34 eV, and may change it by more where the two atoms aren't neighbours or leave their sites."}, "notes": ["Two nearby atoms of unlike elements, from among Pt and W, were exchanged in a supercell of 48 atoms that repeats every 9.7 Å, and all atoms were relaxed in the fixed cell.", "The values leave out spin–orbit coupling."], "structure": {"cell": {"a": 2.773, "b": 3.954, "c": 8.3}, "sites": [["W", "2a", 0, 0, 0], ["Pt", "4i", 0, 0, 0.3369]], "relaxed_in": "r²SCAN", "starting_structure": "a calculated one from the Materials Project"}, "values": {"energy_to_exchange_two_nearby_atoms_eV": 1.48}, "ground_state": {"method": "r²SCAN", "program": "dft", "energy_above_hull_meV_per_atom": 0, "magnetic_order": "none"}, "notes_on_the_results": {"notes": ["The cheapest pair is Pt–W (2.80 Å), whose exchange takes 1.48 eV.", "The mean distance to the atoms that were nearest to each site goes from 2.78 to 2.76 Å with W on Pt's site (8 Pt and 4 W) and from 2.77 to 2.79 Å with Pt on W's site (3 W and 9 Pt).", "A learned potential (PET-OMat) gave DFT its first guesses, and found no other low minimum by pushing the atoms around this pair, leaving aside any in which it goes back. Also relaxed: Pt–W (2.77 Å), 0.28 eV higher."]}, "run_times": {"this_property": ["The learned potential PET-OMat, relaxations of a supercell with an antisite pair (48 atoms, 2 defect positions): 24 s on 16 vCPUs (AMD EPYC).", "r²SCAN relaxation in a fixed cell, 3 runs (48 atoms, 3×3×3 k-mesh): from 37 s (6 steps) to 76 s (5 steps) on 16 vCPUs (AMD EPYC), summing to 2.5 min.", "r²SCAN single point, 5 runs (48 atoms): from 49 s (3×3×3 k-mesh, spin-polarised) to 2.2 min (6×6×6 k-mesh) on 16 vCPUs (AMD EPYC), summing to 7.7 min.", "r²SCAN single point, 2 runs (3 atoms): 4 s (432 k-points) and 11 s (3,456 k-points) on 4 vCPUs (AMD EPYC).", "Together these used 2.8 vCPU-hours.", "Its runs, timed or not, include those on the perfect crystal."]}}